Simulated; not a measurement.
{"formula": "Te4O9", "space_group": "R-3", "property": "phonon spectrum", "method": {"name": "harmonic phonons by finite displacements in r²SCAN+rVV10", "program": "The DFT code for the forces and phonopy 4.13 for the interpolation, with our own scripts for the force constants and sums", "known_error": "In our tests of r²SCAN on insulators without moments, the highest optical frequency at Γ, without any longitudinal shift, was typically 1.3% from the measured one (91 crystals) and the entropy at 298 K 1.2% (62), with nine in ten within about 6 and 4%, but one soft polar mode was 30% too low."}, "notes": ["The force constants are from frozen waves at 4 distinct wavevectors, on a superlattice that is at least 14 Å across.", "The LO–TO splitting is from Born charges and ε∞ found by perturbation theory with r²SCAN.", "The optical frequencies at Γ are without the shift of the longitudinal modes.", "The sums over the modes are given whether or not the crystal survives to each temperature, and leave out anharmonicity and thermal expansion.", "An instability between the calculated wavevectors could be missed, as could a weak one to a uniform strain.", "The Debye temperature is that of a Debye spectrum with the same mean frequency, and can lie far from the usual one, which rests on the sound waves.", "The dispersion's lines are in the reciprocal axes of the conventional cell, and run from Γ up to the wave that doubles the primitive cell. A point with * is interpolated, which is least sure for the lowest branches, and can make a real mode imaginary. At ζ = 0 the longitudinal modes have their shift for that direction.", "Wavevectors q are in the reciprocal axes of the conventional cell.", "The values leave out spin–orbit coupling.", "The remaining notes are on the crystal's structure and ground state.", "The gap in r²SCAN+rVV10 is typically 20 to 30% too narrow, by our tests."], "values": {"has_imaginary_modes": false, "highest_frequency_cm-1": 815, "optical_frequencies_at_gamma_cm-1": [68, 70, 70, 78, 107, 107, 117, 119, 134, 134, 147, 147, 166, 168, 168, 177, 178, 185, 185, 192, 207, 207, 219, 219, 234, 235, 235, 252, 252, 255, 275, 275, 284, 305, 312, 325, 325, 339, 348, 348, 378, 378, 388, 388, 391, 391, 409, 440, 444, 444, 446, 451, 451, 459, 480, 480, 498, 579, 579, 597, 597, 614, 623, 631, 631, 659, 659, 690, 744, 744, 757, 758, 758, 791, 802], "highest_longitudinal_frequency_at_gamma_cm-1": 810, "frequencies_at_zone_boundary_cm-1": {"q = (1/2, 0, 1/2)": [33, 48, 57, 68, 76, 82, 84, 96, 111, 119, 119, 132, 133, 136, 151, 163, 169, 171, 172, 182, 186, 187, 194, 206, 209, 219, 221, 229, 234, 237, 255, 256, 275, 279, 289, 293, 300, 303, 325, 334, 337, 349, 361, 377, 384, 384, 388, 398, 409, 414, 439, 443, 450, 450, 455, 459, 464, 474, 479, 499, 565, 572, 592, 594, 625, 628, 644, 655, 666, 678, 716, 731, 744, 756, 771, 786, 803, 803], "q = (0, 1/2, 1)": [42, 43, 69, 75, 80, 81, 88, 101, 113, 119, 123, 125, 126, 144, 152, 160, 165, 167, 169, 177, 190, 191, 192, 207, 208, 214, 223, 227, 234, 240, 254, 256, 279, 282, 293, 295, 295, 297, 320, 335, 335, 348, 360, 380, 380, 384, 386, 394, 412, 419, 436, 440, 446, 456, 459, 463, 463, 476, 478, 497, 569, 570, 593, 605, 619, 627, 645, 657, 668, 674, 686, 732, 747, 764, 769, 780, 805, 808], "q = (0, 0, 3/2)": [47, 47, 56, 75, 77, 77, 88, 105, 105, 117, 130, 138, 138, 139, 139, 161, 168, 168, 181, 183, 186, 186, 203, 208, 208, 217, 217, 230, 231, 231, 255, 258, 258, 272, 272, 287, 303, 313, 326, 326, 346, 346, 357, 378, 378, 380, 380, 401, 401, 418, 427, 450, 450, 451, 451, 464, 467, 478, 478, 498, 581, 581, 600, 600, 627, 632, 637, 637, 653, 653, 686, 749, 749, 756, 756, 781, 808, 815]}, "dispersion_cm-1": {"(ζ, 0, 0)": {"ζ = 0": [0, 0, 0, 68, 70, 70, 78, 107, 107, 117, 119, 134, 146, 147, 147, 166, 168, 169, 177, 178, 185, 185, 192, 207, 207, 219, 221, 234, 235, 235, 252, 255, 275, 275, 284, 305, 312, 318, 325, 339, 346, 348, 348, 378, 378, 388, 388, 391, 409, 422, 440, 444, 444, 446, 451, 459, 461, 480, 480, 498, 579, 579, 597, 614, 623, 631, 631, 638, 659, 690, 712, 744, 757, 758, 758, 791, 802, 803], "ζ = 3/4*": [42, 46, 55, 69, 77, 82, 85, 102, 108, 118, 126, 130, 138, 142, 147, 160, 164, 168, 174, 181, 187, 190, 194, 207, 209, 218, 222, 229, 231, 235, 255, 257, 270, 277, 284, 295, 304, 308, 313, 331, 344, 348, 354, 379, 381, 382, 385, 399, 403, 415, 437, 444, 447, 453, 455, 458, 469, 477, 479, 499, 571, 580, 592, 606, 619, 625, 636, 655, 660, 666, 682, 745, 751, 758, 761, 781, 806, 812], "ζ = 3/2": [42, 43, 69, 75, 80, 81, 88, 101, 113, 119, 123, 125, 126, 144, 152, 160, 165, 167, 169, 177, 190, 191, 192, 207, 208, 214, 223, 227, 234, 240, 254, 256, 279, 282, 293, 295, 295, 297, 320, 335, 335, 348, 360, 380, 380, 384, 386, 394, 412, 419, 436, 440, 446, 456, 459, 463, 463, 476, 478, 497, 569, 570, 593, 605, 619, 627, 645, 657, 668, 674, 686, 732, 747, 764, 769, 780, 805, 808]}, "(ζ, ζ, 0)": {"ζ = 0": [0, 0, 0, 68, 70, 70, 78, 107, 107, 117, 119, 134, 146, 147, 147, 166, 168, 169, 177, 178, 185, 185, 192, 207, 207, 219, 221, 234, 235, 235, 252, 255, 275, 275, 284, 305, 312, 318, 325, 339, 346, 348, 348, 378, 378, 388, 388, 391, 409, 422, 440, 444, 444, 446, 451, 459, 461, 480, 480, 498, 579, 579, 597, 614, 623, 631, 631, 638, 659, 690, 712, 744, 757, 758, 758, 791, 802, 803], "ζ = 1/3*": [32, 58, 62, 67, 73, 79, 93, 102, 109, 120, 124, 127, 131, 136, 151, 164, 166, 169, 175, 180, 184, 191, 192, 206, 213, 215, 219, 231, 232, 238, 255, 262, 267, 289, 290, 292, 295, 300, 324, 332, 340, 347, 361, 378, 383, 385, 387, 397, 410, 424, 429, 445, 448, 453, 457, 458, 465, 475, 478, 497, 568, 574, 580, 594, 631, 635, 640, 659, 666, 675, 702, 730, 751, 761, 775, 779, 802, 807], "ζ = 1/2": [42, 43, 69, 75, 80, 81, 88, 101, 113, 119, 123, 125, 126, 144, 152, 160, 165, 167, 169, 177, 190, 191, 192, 207, 208, 214, 223, 227, 234, 240, 254, 256, 279, 282, 293, 295, 295, 297, 320, 335, 335, 348, 360, 380, 380, 384, 386, 394, 412, 419, 436, 440, 446, 456, 459, 463, 463, 476, 478, 497, 569, 570, 593, 605, 619, 627, 645, 657, 668, 674, 686, 732, 747, 764, 769, 780, 805, 808]}, "(0, 0, ζ)": {"ζ = 0": [0, 0, 0, 70, 70, 73, 78, 107, 107, 117, 119, 134, 134, 147, 147, 166, 168, 168, 178, 184, 185, 185, 192, 207, 207, 219, 219, 235, 235, 235, 252, 252, 256, 275, 275, 285, 305, 312, 325, 325, 339, 348, 348, 378, 378, 388, 388, 391, 391, 410, 440, 444, 444, 451, 451, 459, 480, 480, 481, 499, 579, 579, 597, 597, 623, 631, 631, 638, 659, 659, 690, 744, 744, 758, 758, 780, 802, 810], "ζ = 3/4*": [37, 37, 42, 67, 75, 75, 86, 105, 105, 112, 128, 135, 135, 145, 145, 163, 165, 165, 176, 185, 186, 186, 198, 206, 206, 217, 217, 232, 232, 233, 255, 257, 257, 275, 275, 286, 308, 309, 325, 325, 347, 347, 347, 379, 379, 383, 383, 397, 397, 412, 436, 447, 447, 451, 451, 457, 478, 478, 478, 500, 579, 579, 599, 599, 622, 634, 634, 634, 656, 656, 685, 745, 745, 758, 758, 781, 808, 814], "ζ = 3/2": [47, 47, 56, 75, 77, 77, 88, 105, 105, 117, 130, 138, 138, 139, 139, 161, 168, 168, 181, 183, 186, 186, 203, 208, 208, 217, 217, 230, 231, 231, 255, 258, 258, 272, 272, 287, 303, 313, 326, 326, 346, 346, 357, 378, 378, 380, 380, 401, 401, 418, 427, 450, 450, 451, 451, 464, 467, 478, 478, 498, 581, 581, 600, 600, 627, 632, 637, 637, 653, 653, 686, 749, 749, 756, 756, 781, 808, 815]}}, "density_of_states": {"bin_width_cm-1": 50, "percent_of_modes": [2, 7, 9, 11, 9, 8, 7, 8, 7, 9, 0, 4, 5, 4, 2, 4, 2]}, "mean_frequency_cm-1": 360, "mean_frequency_by_element_cm-1": {"Te": 200, "O": 431}, "debye_temperature_of_the_mean_frequency_K": 690, "widest_gap_cm-1": 65, "branch_groups": [{"branches": 30, "range_cm-1": [0, 240], "kinetic_energy_percent": {"Te": 60, "O": 40}}, {"branches": 13, "range_cm-1": [251, 362], "kinetic_energy_percent": {"O": 78, "Te": 22}}, {"branches": 16, "range_cm-1": [377, 481], "kinetic_energy_percent": {"O": 88, "Te": 12}}, {"branches": 1, "range_cm-1": [497, 500], "kinetic_energy_percent": {"O": 98}}, {"branches": 18, "range_cm-1": [565, 815], "kinetic_energy_percent": {"O": 94}}], "zero_point_energy_meV_per_atom": 66.9, "vibrational_free_energy_meV_per_atom": {"50 K": 67, "100 K": 65, "200 K": 55, "298 K": 37, "600 K": -52, "1000 K": -225}, "vibrational_entropy_J_per_K_mol_atoms": {"50 K": 1.8, "100 K": 5.6, "200 K": 13.6, "298 K": 20.4, "600 K": 35.3, "1000 K": 47.4}, "isochoric_heat_capacity_J_per_K_mol_atoms": {"50 K": 3.3, "100 K": 8.1, "200 K": 15.1, "298 K": 19.0, "600 K": 23.0, "1000 K": 24.2}, "isochoric_specific_heat_at_298_K_J_per_g_K": 0.377, "mean_on_site_force_constant_N_per_m": {"Te": 466, "O": 214}, "rms_displacement_along_one_axis_at_298_K_Å": {"Te": 0.081, "O": 0.101}, "rms_displacement_along_one_axis_at_0_K_Å": {"Te": 0.033, "O": 0.059}, "rms_displacement_by_axis_at_298_K_Å": {"Te": {"c": 0.09, "perpendicular to c": 0.076}, "O": {"c": 0.105, "perpendicular to c": 0.1}}}, "structure": {"cell": {"a": 9.327, "c": 14.464}, "sites": [["Te", "6c", 0, 0, 0.1817], ["Te", "18f", 0.0214, 0.2847, 0.5808], ["O", "18f", 0.0187, 0.1735, 0.2593], ["O", "18f", 0.0303, 0.7713, 0.5461], ["O", "18f", 0.0328, 0.1795, 0.9004]], "relaxed_in": "r²SCAN+rVV10", "starting_structure": "a measured one from the Crystallography Open Database"}, "ground_state": {"method": "r²SCAN+rVV10", "program": "dft", "energy_above_hull_meV_per_atom": 0, "magnetic_order": "none"}, "notes_on_the_results": {"notes": ["The zone's boundary is listed only where a wave doubles the cell. The softest mode there has 80% of its kinetic energy on Te and 20% on O. O moves furthest."]}, "run_times": {"this_property": ["r²SCAN+rVV10 single point, 118 runs: from 9 s (26 atoms, 4×4×4 k-mesh) to 37 s (52 atoms, 32 k-points) on 16 vCPUs (AMD EPYC), summing to 55 min.", "r²SCAN DFPT permittivity and Born charges with their ground state (26 atoms, 50 k-points, further k-points of its own for the field's response): 38 s on 4 vCPUs (AMD EPYC 9R45).", "phonopy, phonon spectrum and thermal properties from given force constants (26 atoms): 10 s on 4 vCPUs (Intel Xeon).", "phonopy, phonon density of states from given force constants (26 atoms): 4 s on 4 vCPUs (AMD EPYC).", "phonopy, phonon dispersion from given force constants (26 atoms): 2 s on 4 vCPUs (AMD EPYC).", "Together these used 15 vCPU-hours."]}}